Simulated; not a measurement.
{"series": "GaN with n Zn on cation sites and n O on anion sites, in a cell of 48 formula units, stress-free", "what_changes": "the number n", "about": "These values are gathered from the members' own records, and the series may have further members that aren't given here. A pair of members is compared in the methods that have both. The methods disagree on it if two put it in opposite orders, each by more than any stated margin, and it's otherwise too close to tell if one is within that margin. Signs are counted likewise. A percentage is null where the mean size is within the margin. Agreement between methods doesn't show that they're right.", "quantities": [{"quantity": "the rock salt phase's energy over the wurtzite phase's, in meV per formula unit", "methods_and_checks": ["DFT, from structures that the learned potential PET-MAD proposed. Each semilocal functional has its own relaxations, and any other method is a single point on those of r²SCAN+rVV10. Rock salt's cations are always quasi-random. The nearest checks against measurements follow, for r²SCAN+rVV10. The dopant's share past which rock salt is lower than wurtzite, against where it first appears in films: 33% off on 4 values (mark 25%). This missed our marks. It's 49% against 35 to 40% in AlScN, 37% against 58% in ZnMgO, and 19% against 30% in AlCrN."], "members": [{"member": "n = 0 (Ga48N48)", "r²SCAN+rVV10": 891.3, "r²SCAN": 947.1, "PBEsol": 860.5, "LDA": 880.6, "HSE06": 955.1, "RPA@r²SCAN": 882.7}, {"member": "n = 1 (Ga47ZnN47O)", "r²SCAN+rVV10": 869.7, "r²SCAN": 925.2, "PBEsol": 840.6, "LDA": 860.0, "HSE06": 934.2}, {"member": "n = 2 (Ga46Zn2N46O2)", "r²SCAN+rVV10": 847.3, "r²SCAN": 902.7, "PBEsol": 820.5, "LDA": 839.1, "HSE06": 912.5}, {"member": "n = 4 (Ga44Zn4N44O4)", "r²SCAN+rVV10": 804.8, "r²SCAN": 859.5, "PBEsol": 781.2, "LDA": 798.5, "HSE06": 871.3}], "agreement": {"margin": 2.0, "all methods": {"on_each_member's_sign": {"agree": 4, "disagree": 0}, "on_each_pair's_order": {"agree": 6, "disagree": 0}}, "r²SCAN against r²SCAN+rVV10": {"on_each_member's_sign": {"agree": 4, "disagree": 0}, "on_each_pair's_order": {"agree": 6, "disagree": 0}, "mean_difference": 55.4, "mean_absolute_difference_as_percent_of_the_mean_size": 6.5, "mean_absolute_difference_in_changes_between_members_as_percent_of_their_mean_size": 1.2}, "PBEsol against r²SCAN+rVV10": {"on_each_member's_sign": {"agree": 4, "disagree": 0}, "on_each_pair's_order": {"agree": 6, "disagree": 0}, "mean_difference": -27.6, "mean_absolute_difference_as_percent_of_the_mean_size": 3.2, "mean_absolute_difference_in_changes_between_members_as_percent_of_their_mean_size": 8.5}, "LDA against r²SCAN+rVV10": {"on_each_member's_sign": {"agree": 4, "disagree": 0}, "on_each_pair's_order": {"agree": 6, "disagree": 0}, "mean_difference": -8.72, "mean_absolute_difference_as_percent_of_the_mean_size": 1.0, "mean_absolute_difference_in_changes_between_members_as_percent_of_their_mean_size": 5.2}, "HSE06 against r²SCAN+rVV10": {"on_each_member's_sign": {"agree": 4, "disagree": 0}, "on_each_pair's_order": {"agree": 6, "disagree": 0}, "mean_difference": 65.0, "mean_absolute_difference_as_percent_of_the_mean_size": 7.6, "mean_absolute_difference_in_changes_between_members_as_percent_of_their_mean_size": 3.1}}}, {"quantity": "the wurtzite phase's gap, in eV", "methods_and_checks": ["DFT, from structures that the learned potential PET-MAD proposed. Each semilocal functional has its own relaxations, and any other method is a single point on those of r²SCAN+rVV10. The gap counts a defect's level. The nearest checks against measurements follow. The HSE06 gap, against AlScN, AlBN, AlYN and ZnMgO films: 12% off on 13 values (mark 10%); the changes are 39% off; 7 of 8 go the right way. This missed our marks."], "members": [{"member": "n = 0 (Ga48N48)", "r²SCAN+rVV10": 2.37, "r²SCAN": 2.36, "PBEsol": 1.89, "LDA": 2.13, "HSE06": 3.26, "G₀W₀@r²SCAN": 3.6}, {"member": "n = 1 (Ga47ZnN47O)", "r²SCAN+rVV10": 2.27, "r²SCAN": 2.27, "PBEsol": 1.8, "LDA": 2.03, "HSE06": 3.18}, {"member": "n = 2 (Ga46Zn2N46O2)", "r²SCAN+rVV10": 2.21, "r²SCAN": 2.21, "PBEsol": 1.74, "LDA": 1.96, "HSE06": 3.12}, {"member": "n = 4 (Ga44Zn4N44O4)", "r²SCAN+rVV10": 2.11, "r²SCAN": 2.1, "PBEsol": 1.65, "LDA": 1.87, "HSE06": 3.03}], "agreement": {"margin": 0.03, "all methods": {"on_each_member's_sign": {"agree": 4, "disagree": 0}, "on_each_pair's_order": {"agree": 6, "disagree": 0}}, "r²SCAN against r²SCAN+rVV10": {"on_each_member's_sign": {"agree": 4, "disagree": 0}, "on_each_pair's_order": {"agree": 6, "disagree": 0}, "mean_difference": -0.005, "mean_absolute_difference_as_percent_of_the_mean_size": 0.2, "mean_absolute_difference_in_changes_between_members_as_percent_of_their_mean_size": 4.8}, "PBEsol against r²SCAN+rVV10": {"on_each_member's_sign": {"agree": 4, "disagree": 0}, "on_each_pair's_order": {"agree": 6, "disagree": 0}, "mean_difference": -0.47, "mean_absolute_difference_as_percent_of_the_mean_size": 21.0, "mean_absolute_difference_in_changes_between_members_as_percent_of_their_mean_size": 7.1}, "LDA against r²SCAN+rVV10": {"on_each_member's_sign": {"agree": 4, "disagree": 0}, "on_each_pair's_order": {"agree": 6, "disagree": 0}, "mean_difference": -0.243, "mean_absolute_difference_as_percent_of_the_mean_size": 10.8, "mean_absolute_difference_in_changes_between_members_as_percent_of_their_mean_size": 3.6}, "HSE06 against r²SCAN+rVV10": {"on_each_member's_sign": {"agree": 4, "disagree": 0}, "on_each_pair's_order": {"agree": 6, "disagree": 0}, "mean_difference": 0.907, "mean_absolute_difference_as_percent_of_the_mean_size": 40.5, "mean_absolute_difference_in_changes_between_members_as_percent_of_their_mean_size": 10.7}}}, {"quantity": "the barrier to uniform reversal by the layered hexagonal structure, in meV per formula unit", "methods_and_checks": ["DFT, from structures that the learned potential PET-MAD proposed. Each semilocal functional has its own relaxations, and any other method is a single point on those of r²SCAN+rVV10. A barrier is its top over the starting state, so it leaves out the larger climb from any lower structure on the way. Barriers have no measured values. The nearest checks against measurements follow, for r²SCAN+rVV10. The steepest slope of a uniform reversal's energy against its polarisation, in stress-free cells, against alloy films' coercive fields: 4.0 times as large on 9 values (mark 50%). This missed our marks. In clamped AlScN it's 6 times. Films switch by nuclei and moving walls. That slope's relative changes, against those of coercive fields: the changes are 39% off; 12 of 14 go the right way. This met our marks."], "members": [{"member": "n = 0 (Ga48N48)", "r²SCAN+rVV10": 490.2, "r²SCAN": 495.4, "PBEsol": 468.1, "LDA": 487.0, "HSE06": 489.7, "RPA@r²SCAN": 488.3}, {"member": "n = 1 (Ga47ZnN47O)", "r²SCAN+rVV10": 476.6, "r²SCAN": 482.0, "PBEsol": 455.4, "LDA": 473.8, "HSE06": 476.6}, {"member": "n = 2 (Ga46Zn2N46O2)", "r²SCAN+rVV10": 462.5, "r²SCAN": 468.1, "PBEsol": 442.3, "LDA": 460.1, "HSE06": 462.9}, {"member": "n = 4 (Ga44Zn4N44O4)", "r²SCAN+rVV10": 441.3, "r²SCAN": 447.1, "PBEsol": 422.1, "LDA": 439.1, "HSE06": 442.7}], "agreement": {"margin": 2.0, "all methods": {"on_each_member's_sign": {"agree": 4, "disagree": 0}, "on_each_pair's_order": {"agree": 6, "disagree": 0}}, "r²SCAN against r²SCAN+rVV10": {"on_each_member's_sign": {"agree": 4, "disagree": 0}, "on_each_pair's_order": {"agree": 6, "disagree": 0}, "mean_difference": 5.5, "mean_absolute_difference_as_percent_of_the_mean_size": 1.2, "mean_absolute_difference_in_changes_between_members_as_percent_of_their_mean_size": 1.2}, "PBEsol against r²SCAN+rVV10": {"on_each_member's_sign": {"agree": 4, "disagree": 0}, "on_each_pair's_order": {"agree": 6, "disagree": 0}, "mean_difference": -20.7, "mean_absolute_difference_as_percent_of_the_mean_size": 4.4, "mean_absolute_difference_in_changes_between_members_as_percent_of_their_mean_size": 6.0}, "LDA against r²SCAN+rVV10": {"on_each_member's_sign": {"agree": 4, "disagree": 0}, "on_each_pair's_order": {"agree": 6, "disagree": 0}, "mean_difference": -2.65, "mean_absolute_difference_as_percent_of_the_mean_size": 0.6, "mean_absolute_difference_in_changes_between_members_as_percent_of_their_mean_size": 2.1}, "HSE06 against r²SCAN+rVV10": {"on_each_member's_sign": {"agree": 4, "disagree": 0}, "on_each_pair's_order": {"agree": 6, "disagree": 0}, "mean_difference": 0.325, "mean_absolute_difference_as_percent_of_the_mean_size": 0.1, "mean_absolute_difference_in_changes_between_members_as_percent_of_their_mean_size": 3.8}}}, {"quantity": "the barrier on the lowest free path found, in meV per formula unit", "methods_and_checks": ["DFT, from structures that the learned potential PET-MAD proposed. Each semilocal functional has its own relaxations, and any other method is a single point on those of r²SCAN+rVV10. A barrier is its top over the starting state, so it leaves out the larger climb from any lower structure on the way. On a free path the rows of atoms needn't reverse in step, so its barrier depends on the cell's size. The main method is r²SCAN+rVV10. The other methods have only the saddle that is highest in the main one. Barriers have no measured values. The nearest checks against measurements follow, for r²SCAN+rVV10. The steepest slope of a uniform reversal's energy against its polarisation, in stress-free cells, against alloy films' coercive fields: 4.0 times as large on 9 values (mark 50%). This missed our marks. In clamped AlScN it's 6 times. Films switch by nuclei and moving walls. That slope's relative changes, against those of coercive fields: the changes are 39% off; 12 of 14 go the right way. This met our marks."], "members": [{"member": "n = 0 (Ga48N48)", "r²SCAN+rVV10": 126.2, "r²SCAN": 120.0, "PBEsol": 118.5, "LDA": 126.6, "HSE06": 116.4}, {"member": "n = 1 (Ga47ZnN47O)", "r²SCAN+rVV10": 119.7, "r²SCAN": 113.3, "PBEsol": 112.1, "LDA": 120.1, "HSE06": 109.3}, {"member": "n = 2 (Ga46Zn2N46O2)", "r²SCAN+rVV10": 117.9, "r²SCAN": 111.5, "PBEsol": 110.3, "LDA": 118.1, "HSE06": 107.5}, {"member": "n = 4 (Ga44Zn4N44O4)", "r²SCAN+rVV10": 113.0, "r²SCAN": 107.0, "PBEsol": 106.1, "LDA": 113.7, "HSE06": 103.0}], "agreement": {"margin": 2.0, "all methods": {"on_each_member's_sign": {"agree": 4, "disagree": 0}, "on_each_pair's_order": {"agree": 5, "disagree": 0, "too_close_to_tell": 1}}, "r²SCAN against r²SCAN+rVV10": {"on_each_member's_sign": {"agree": 4, "disagree": 0}, "on_each_pair's_order": {"agree": 5, "disagree": 0, "too_close_to_tell": 1}, "mean_difference": -6.25, "mean_absolute_difference_as_percent_of_the_mean_size": 5.2, "mean_absolute_difference_in_changes_between_members_as_percent_of_their_mean_size": 3.4}, "PBEsol against r²SCAN+rVV10": {"on_each_member's_sign": {"agree": 4, "disagree": 0}, "on_each_pair's_order": {"agree": 5, "disagree": 0, "too_close_to_tell": 1}, "mean_difference": -7.45, "mean_absolute_difference_as_percent_of_the_mean_size": 6.3, "mean_absolute_difference_in_changes_between_members_as_percent_of_their_mean_size": 5.8}, "LDA against r²SCAN+rVV10": {"on_each_member's_sign": {"agree": 4, "disagree": 0}, "on_each_pair's_order": {"agree": 5, "disagree": 0, "too_close_to_tell": 1}, "mean_difference": 0.425, "mean_absolute_difference_as_percent_of_the_mean_size": 0.4, "mean_absolute_difference_in_changes_between_members_as_percent_of_their_mean_size": 3.6}, "HSE06 against r²SCAN+rVV10": {"on_each_member's_sign": {"agree": 4, "disagree": 0}, "on_each_pair's_order": {"agree": 5, "disagree": 0, "too_close_to_tell": 1}, "mean_difference": -10.2, "mean_absolute_difference_as_percent_of_the_mean_size": 8.5, "mean_absolute_difference_in_changes_between_members_as_percent_of_their_mean_size": 5.3}}}, {"quantity": "the polarisation that reverses by the layered hexagonal structure, in μC/cm²", "methods_and_checks": ["DFT, from structures that the learned potential PET-MAD proposed. Each semilocal functional has its own relaxations, and any other method is a single point on those of r²SCAN+rVV10. The nearest checks against measurements follow, for r²SCAN+rVV10. The polarisation, against the remanent one of AlScN, AlBN, AlYN, AlGdN, GaScN and ZnMgO films: 7% off on 15 values (mark 10%); the changes are 37% off; 6 of 6 go the right way. This met our marks."], "members": [{"member": "n = 0 (Ga48N48)", "r²SCAN+rVV10": 134.2, "r²SCAN": 133.5, "PBEsol": 133.7, "LDA": 136.6}, {"member": "n = 1 (Ga47ZnN47O)", "r²SCAN+rVV10": 133.1, "r²SCAN": 132.4, "PBEsol": 132.6, "LDA": 135.5}, {"member": "n = 2 (Ga46Zn2N46O2)", "r²SCAN+rVV10": 131.9, "r²SCAN": 131.3, "PBEsol": 131.5, "LDA": 134.3}, {"member": "n = 4 (Ga44Zn4N44O4)", "r²SCAN+rVV10": 129.8, "r²SCAN": 129.1, "PBEsol": 129.4, "LDA": 132.2}], "agreement": {"margin": 0.3, "all methods": {"on_each_member's_sign": {"agree": 4, "disagree": 0}, "on_each_pair's_order": {"agree": 6, "disagree": 0}}, "r²SCAN against r²SCAN+rVV10": {"on_each_member's_sign": {"agree": 4, "disagree": 0}, "on_each_pair's_order": {"agree": 6, "disagree": 0}, "mean_difference": -0.675, "mean_absolute_difference_as_percent_of_the_mean_size": 0.5, "mean_absolute_difference_in_changes_between_members_as_percent_of_their_mean_size": 2.1}, "PBEsol against r²SCAN+rVV10": {"on_each_member's_sign": {"agree": 4, "disagree": 0}, "on_each_pair's_order": {"agree": 6, "disagree": 0}, "mean_difference": -0.45, "mean_absolute_difference_as_percent_of_the_mean_size": 0.3, "mean_absolute_difference_in_changes_between_members_as_percent_of_their_mean_size": 2.8}, "LDA against r²SCAN+rVV10": {"on_each_member's_sign": {"agree": 4, "disagree": 0}, "on_each_pair's_order": {"agree": 6, "disagree": 0}, "mean_difference": 2.4, "mean_absolute_difference_as_percent_of_the_mean_size": 1.8, "mean_absolute_difference_in_changes_between_members_as_percent_of_their_mean_size": 0.0}}}]}